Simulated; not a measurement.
{"formula": "LaMgAuSi2", "space_group": "I-4m2", "property": "orbital make-up of the electronic states", "method": {"name": "r²SCAN, with Löwdin's projections of the states", "program": "our DFT code", "known_error": "In our tests on 61 crystals, our DFT code and VASP agreed within 0.05 eV on a centre and 1 point on a share nine times in ten, but another choice of orbitals often changes a share by 10 to 60% of itself, and typically moves a centre by 0.1 eV, or by 0.3 for an early metal's d and 0.7 for a metal's p."}, "notes": ["Our DFT code projects the states on free atoms' orbitals, made orthogonal by Löwdin's method, and our own script averages over energy, so counts and shares are approximate.", "A shell's centre is the mean energy of the middle 80% of its filled states, over all its element's atoms, and its marks are the means around their 10% and 90% points. Its count includes its share of the bonds, so a formally empty shell has one too.", "Energies are from the Fermi level, and states are counted down to −12 eV, or −17 for La 5d and Si 3p. A shell may have gaps between its marks, so its centre is a mean and needn't be a level. Weight in a distant band can pull a mark far out, and the centre too.", "Densities of states are of both spins, and are converged to about 5%, except beside narrow peaks and in dips. Those at the Fermi level are averaged over about 0.1 eV, so beside a steep edge they take in its tail.", "The rest of the states lies in shells that aren't named, such as most elements' outer s, or in no orbital, as between the atoms. Most metals' empty p shells aren't projected on, so their neighbours' counts and shares take in part of that weight.", "The d shell of La is wide enough to take in part of the neighbours' states, so its weight in the filled states and at the Fermi level can be too high.", "The f shell of La is empty in the free atom, so its count is mixed in from other states, and its weight in the filled states and at the Fermi level depends much on the projection.", "These states are calculated without spin–orbit coupling, which would split Au 5d."], "structure": {"cell": {"a": 4.304, "c": 10.774}, "sites": [["La", "2a", 0, 0, 0], ["Mg", "2c", 0, 0.5, 0.25], ["Au", "2d", 0, 0.5, 0.75], ["Si", "4e", 0, 0, 0.3908]], "relaxed_in": "r²SCAN", "starting_structure": "a calculated one from the Open Quantum Materials Database"}, "values": {"filled_shells": {"La 5d": {"electrons_per_atom": 2.4, "centre_eV": -3.04, "lower_mark_eV": -8.1, "upper_mark_eV": -0.7}, "La 4f": {"electrons_per_atom": 0.2, "centre_eV": -1.9, "lower_mark_eV": -5.9, "upper_mark_eV": -0.2}, "Au 5d": {"electrons_per_atom": 9.6, "centre_eV": -5.81, "lower_mark_eV": -6.7, "upper_mark_eV": -4.0}, "Si 3p": {"electrons_per_atom": 3.3, "centre_eV": -3.55, "lower_mark_eV": -6.9, "upper_mark_eV": -1.3}}, "states_at_the_fermi_level_per_eV_per_atom": 0.28, "mean_states_per_eV_per_atom_in_ranges_from_the_fermi_level": {"−1.5 to 0 eV": 0.24, "−0.3 to 0 eV": 0.26, "0 to 0.3 eV": 0.41, "0 to 1.5 eV": 0.45}, "shares_at_the_fermi_level_percent": {"La 5d": 33, "Si 3p": 31, "La 4f": 10, "Au 5d": 6, "the rest": 20}, "states_at_the_fermi_level_per_eV_per_atom_of_its_element": {"La 5d": 0.46, "La 4f": 0.13, "Au 5d": 0.079, "Si 3p": 0.22}}, "ground_state": {"method": "r²SCAN", "program": "our DFT code", "energy_above_hull_meV_per_atom": 35, "magnetic_order": "none"}, "notes_on_the_results": {"notes": ["Within 1.5 eV of the Fermi level the density of states, per eV and atom and averaged over about 0.1 eV, is highest (1.07) at the upper end of that range. Within 1.5 eV of the Fermi level it is lowest (0.16) at −0.50 eV."]}, "run_times": {"this_property": ["Our DFT code, r²SCAN single point with density of states (5 atoms, 9×9×9 k-mesh, 17×17×17 k-mesh for the density of states): 81 s on 4 vCPUs (Intel Xeon)."]}}